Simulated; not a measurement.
{"formula": "Hf3Co2Ir", "space_group": "P4/mmm", "property": "magnetocrystalline anisotropy and orbital moments", "method": {"name": "r²SCAN with spin–orbit coupling, in the projected form, by second variation, summed by tetrahedra", "program": "dft", "known_error": "On 20 ferromagnetic metals in our tests, given their measured structures and orders, it had the measured easy direction for 16 and the anisotropy constant within a factor of two for 10, but another order can reverse its sign. r²SCAN has no unique form for spins that can tilt. On 60 random magnets with small cells, in the DFT code but with smearing, older PAW data and coarser k-meshes, the spin–orbit part in its multicollinear form, which we trust less, differed from the projected form's by a median of 21%, and had the other sign for 6. In the projected form, second variation came within 10% of self-consistent runs for 56 of the 58 of those that had both."}, "notes": ["The anisotropy field is 2K/M, the magnetic hardness is √(K/μ₀M²), and the bound on the energy product is for a coercivity as large as that field.", "With so heavy an element, second variation can be a third off a self-consistent result.", "The anisotropy is for 0 K, and includes the dipolar energy. We haven't tested the orbital moments against measurements.", "An element's sites are numbered as they come in the structure.", "The remaining notes are on the crystal's structure and ground state.", "r²SCAN puts the magnetic metals Cr, Fe and Co too low in energy beside many of their compounds, so one that has been made can seem unstable, most of all where that element is among its competing phases.", "r²SCAN can give a metal moments that are too large, or that the real one lacks, and can choose the wrong order."], "values": {"anisotropy_constant_MJ_per_m3": 0.48, "anisotropy_energy_meV_per_magnetic_atom": 0.15, "easy_axis": "c", "direction_is_clear_of_the_k_point_error": true, "anisotropy_field_T": 4.0, "magnetic_hardness_parameter": 2.6, "bound_on_the_energy_product_kJ_per_m3": 18, "spin_magnetisation_T": 0.3, "orbital_moments_μB": {"spins along c": {"Hf1": -0.008, "Hf2": -0.001, "Co": 0.072, "Ir": 0.013}, "spins along a": {"Hf1": -0.011, "Hf2": -0.008, "Co": 0.07, "Ir": 0.024}}}, "structure": {"cell": {"a": 3.217, "c": 9.553}, "sites": [["Hf", "1a", 0, 0, 0], ["Hf", "2g", 0, 0, 0.3272], ["Co", "2h", 0.5, 0.5, 0.1666], ["Ir", "1d", 0.5, 0.5, 0.5]], "relaxed_in": "r²SCAN", "starting_structure": "a calculated one from the Alexandria database"}, "ground_state": {"method": "r²SCAN", "program": "dft", "energy_above_hull_meV_per_atom": 22, "magnetic_order": "ferromagnetic"}, "notes_on_the_results": {"notes": ["Spin–orbit coupling is added to the collinear state by second variation. In r²SCAN the spin moments within atomic spheres are Hf1 −0.13, Hf2 −0.06, Co 1.55, Ir 0.10 μB.", "The easy axis is c. Spins at right angles to it, along a, cost 0.147 meV per magnetic atom more, so K = 0.48 MJ/m³, to within about 0.07 from the k-points and how they are summed.", "In meV per magnetic atom, the energy along a less that along c is made of +0.140 from spin–orbit coupling in second variation with smearing, +0.012 from removing the smearing and −0.006 from the dipolar fields between the atoms (without a sample's shape). Half the change in each element's spin–orbit energy is Hf +0.097, Co −0.010, Ir +0.053. That splits what two elements cause together equally between them, and would add up to the first part if second order were exact.", "Orbital moments are means over a site's atoms, projected on orthogonalised (Löwdin) atomic orbitals, in second variation, and positive where parallel to the atom's spin.", "The dipolar part is summed over the spin density of the run without spin–orbit coupling. It leaves out each atom's field on itself, taking an atom to be all the points that lie nearest to it.", "In its projected form, r²SCAN sees the spin density only along the direction that is being tested, so a tilt of the spins away from that direction has no exchange field.", "The moments in this calculation differ from the ground state's by up to 0.10 μB, so it may be in another electronic state, with another anisotropy.", "The finest k-mesh has 11,664 points. The directions' energies are summed on it by tetrahedra, which have no smearing but converge more slowly with the k-mesh. The density, the spin and orbital moments and the elements' shares have a Gaussian smearing of 0.1 eV. The PAW data and the cutoff, of 627 eV, are the defaults of the DFT code."]}, "run_times": {"this_property": ["r²SCAN single point (6 atoms, 432 k-points, spin-polarised): 32 s on 4 vCPUs (Intel Xeon).", "NumPy and SciPy, dipolar sum over the spin density: 4 s on 4 vCPUs (Intel Xeon).", "r²SCAN single point with force-theorem magnetic anisotropy, continued from the converged state, 2 runs (6 atoms, 432 k-points, spin-polarised): 5.0 min (3,456-point k-mesh for the non-self-consistent bands) and 9.5 min (11,664-point k-mesh for the non-self-consistent bands) on 4 vCPUs (Intel Xeon).", "Together these used 60 vCPU-minutes."]}}